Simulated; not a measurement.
{"formula": "Mn3Sb(PO4)4", "space_group": "Pm", "property": "refractive index and optical absorption", "method": {"name": "r²SCAN+U by independent particles, moved to HSE06's gap, without excitons, local fields, phonons or spin–orbit coupling", "program": "dft", "known_error": "We have no test on magnets, and in our tests on 54 other crystals with direct gaps over 1.2 eV, it missed the refractive index measured below the gap by 3% on average."}, "notes": ["HSE06 can hold up moments and open a false gap in a compound that is really a metal, as many with one d electron or a mixed valence are.", "The onsets share the error of HSE06's gap. In our tests on 44 magnetic insulators of 3d metals, HSE06 missed the measured gap, mostly an edge of absorption, by 0.7 eV on average, and was usually too wide.", "The remaining notes are on the crystal's structure and ground state.", "In our tests on oxides of divalent Mn or Ni, the gap in r²SCAN with a U was mostly too narrow, by up to 1.8 eV.", "r²SCAN+U can choose the wrong magnetic order, or give one to a crystal that really has none."], "caution": "Some of these results are doubtful; see the notes after them.", "structure": {"cell": {"a": 4.871, "b": 5.96, "c": 9.88, "beta": 89.39}, "sites": [["Mn", "1a", 0, 0, 0], ["Mn", "1a", 0.3376, 0, 0.5055], ["Mn", "1b", 0.5001, 0.5, 0.949], ["Sb", "1b", 0.8454, 0.5, 0.4316], ["P", "1a", 0.5473, 0, 0.821], ["P", "1a", 0.8225, 0, 0.3007], ["P", "1b", 0.0312, 0.5, 0.1299], ["P", "1b", 0.2633, 0.5, 0.6246], ["O", "1a", 0.1217, 0, 0.33], ["O", "1a", 0.2339, 0, 0.8508], ["O", "1a", 0.573, 0, 0.667], ["O", "1a", 0.749, 0, 0.1534], ["O", "1b", 0.1175, 0.5, 0.2881], ["O", "1b", 0.2457, 0.5, 0.7726], ["O", "1b", 0.5686, 0.5, 0.5759], ["O", "1b", 0.7239, 0.5, 0.1318], ["O", "2c", 0.1699, 0.2953, 0.0642], ["O", "2c", 0.1032, 0.305, 0.5496], ["O", "2c", 0.6935, 0.2021, 0.8861], ["O", "2c", 0.6721, 0.2058, 0.3765]], "relaxed_in": "r²SCAN+U (U = 1.7 eV on Mn)", "starting_structure": "a calculated one from the Materials Project"}, "values": {"refractive_index_at_long_wavelengths": 1.87, "electronic_permittivity": 3.5, "refractive_index_at_589_nm": 1.91, "refractive_index_at_589_nm_by_polarisation": {"along b": 1.74, "at 36° from a": 1.86, "at 37° from c": 2.11}, "birefringence_at_long_wavelengths": 0.129, "birefringence_at_589_nm": 0.366, "abbe_number": null, "onset_of_direct_absorption_at_1_per_μm_eV": 1.41, "onset_above_band_gap_eV": 0.16, "onset_of_direct_absorption_at_10_per_μm_eV": 1.47, "direct_absorption_at_589_nm_per_μm": 1.0, "efficiency_of_an_ideal_solar_cell_0.5_μm_thick_by_direct_absorption_percent": 25.2}, "ground_state": {"method": "r²SCAN+U", "program": "dft", "energy_above_hull_meV_per_atom": 77, "magnetic_order": "antiferromagnetic"}, "notes_on_the_results": {"notes": ["Every transition is moved up by 0.89 eV, which makes the least direct gap 1.33 eV, as in HSE06. The band gap in HSE06 is 1.25 eV, and without phonons nothing is absorbed between the two.", "The transition across r²SCAN+U's least direct gap is forbidden or nearly so: its Kane energy 2|p|²/m is under 0.01 eV. No transition at that point up to 3.0 eV higher has a mean Kane energy of 1 eV.", "Some polarisation reaches 1 per μm at 1.39 eV, and at 1.63 eV all of them do, a spread of 0.24 eV. The first polarisation lies along b and the last at 42° from c, 90° apart.", "Up to 8 eV, the mean ε₂, smoothed by 0.1 eV, has 6 peaks, of which the lowest in energy and the most prominent are 1.3 at 1.5 eV, 0.95 at 2.4 eV, 1.2 at 3.5 eV and 1.2 at 6.5 eV.", "Light of 589 nm lies above the direct gap, so the index there is the real part of a complex one, which we haven't tested and which can change fast with the wavelength. The mean index doesn't rise from 656 nm to 486, where it is 1.81 and 1.77, so it has no Abbe number.", "Sunlight (AM1.5G) offers 37.4 mA/cm² above the band gap of 1.25 eV, of which a film 500 nm thick on a mirror, with no reflection at its front, absorbs 28.8 by direct transitions. With only the radiative loss of a perfect absorber with that gap, a film's efficiency would be 25.2%. That is as uncertain as the absorption near the edge.", "The shift exceeds the gap that it corrects, so the strength of the absorption near the edge is uncertain. Where that absorption is strong, the index is uncertain too, even at long wavelengths. In a magnet one shift for all transitions is crude, and those within an ion's own shell, which colour many such crystals, are missing. If p, d or f levels of Sb form a band edge, spin–orbit coupling mixes them, which can brighten a weak or forbidden transition, though not one that parity forbids, and can shrink the spread between polarisations.", "The remaining notes are on the crystal's structure and ground state.", "The crystal's relaxation moved far from the starting structure."]}, "run_times": {"this_property": ["HSE06 single point with band energies (48 atoms, 18 k-points, bands at 6 k-points, spin-polarised): 2.7 min on 32 vCPUs (Intel Xeon).", "r²SCAN+U single point with independent-particle optics (48 atoms, 160 k-points, 80-point k-mesh for the optics, 336 bands, k·p interpolation between the k-points, spin-polarised): 12 min on 16 vCPUs (Intel Xeon).", "r²SCAN+U single point with independent-particle optics (48 atoms, 160 k-points, 1 k-point for the optics, 84 empty bands, spin-polarised): 12 min on 16 vCPUs (Intel Xeon).", "Together these used 7.8 vCPU-hours."]}}